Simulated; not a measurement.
{"formula": "Ti6In2H", "space_group": "Fm-3m", "property": "orbital make-up of the electronic states", "method": {"name": "r²SCAN, with Löwdin's projections of the states", "program": "our DFT code", "known_error": "In our tests on 61 crystals, our DFT code and VASP agreed within 0.05 eV on a centre and 1 point on a share nine times in ten, but another choice of orbitals often changes a share by 10 to 60% of itself, and typically moves a centre by 0.1 eV, or by 0.3 for an early metal's d and 0.7 for a metal's p."}, "notes": ["Our DFT code projects the states on free atoms' orbitals, made orthogonal by Löwdin's method, and our own script averages over energy, so counts and shares are approximate.", "A shell's centre is the mean energy of the middle 80% of its filled states, over all its element's atoms, and its marks are the means around their 10% and 90% points. Its count includes its share of the bonds, so a formally empty shell has one too.", "Energies are from the Fermi level, and states are counted down to −12 eV, or −17 for Ti 3d, In 5s and In 5p. A shell may have gaps between its marks, so its centre is a mean and needn't be a level. Weight in a distant band can pull a mark far out, and the centre too.", "Densities of states are of both spins, and are converged to about 5%, except beside narrow peaks and in dips. Those at the Fermi level are averaged over about 0.1 eV, so beside a steep edge they take in its tail.", "The rest of the states lies in shells that aren't named, such as most elements' outer s, or in no orbital, as between the atoms. Most metals' empty p shells aren't projected on, so their neighbours' counts and shares take in part of that weight.", "These states are calculated without spin–orbit coupling, which would split In 5p."], "caution": "The crystal's structure or ground state is in some doubt; see the notes after the results.", "values": {"filled_shells": {"Ti 3d": {"electrons_per_atom": 2.9, "centre_eV": -1.27, "lower_mark_eV": -3.9, "upper_mark_eV": -0.3}, "In 5s": {"electrons_per_atom": 1.2, "centre_eV": -6.46, "lower_mark_eV": -7.8, "upper_mark_eV": -4.4}, "In 5p": {"electrons_per_atom": 2.7, "centre_eV": -2.53, "lower_mark_eV": -4.6, "upper_mark_eV": -1.2}, "H 1s": {"electrons_per_atom": 1.2, "centre_eV": -6.71, "lower_mark_eV": -7.9, "upper_mark_eV": -3.6}}, "states_at_the_fermi_level_per_eV_per_atom": 0.75, "mean_states_per_eV_per_atom_in_ranges_from_the_fermi_level": {"−1.5 to 0 eV": 0.92, "−0.3 to 0 eV": 0.75, "0 to 0.3 eV": 0.95, "0 to 1.5 eV": 0.85}, "shares_at_the_fermi_level_percent": {"Ti 3d": 86, "In 5p": 8, "the rest": 6}, "states_at_the_fermi_level_per_eV_per_atom_of_its_element": {"Ti 3d": 0.97, "In 5s": 0.011, "In 5p": 0.26, "H 1s": 0.004}}, "structure": {"cell": {"a": 8.343}, "sites": [["Ti", "24e", 0.2491, 0, 0], ["In", "8c", 0.25, 0.25, 0.25], ["H", "4a", 0, 0, 0]], "relaxed_in": "r²SCAN", "starting_structure": "a calculated one from the Alexandria database"}, "ground_state": {"method": "r²SCAN", "program": "our DFT code", "energy_above_hull_meV_per_atom": 6, "magnetic_order": "antiferromagnetic"}, "notes_on_the_results": {"notes": ["Within 1.5 eV of the Fermi level the density of states, per eV and atom and averaged over about 0.1 eV, is highest (1.69) at the lower end of that range. Within 1.5 eV of the Fermi level it is lowest (0.30) at +1.05 eV.", "The remaining notes are on the crystal's structure and ground state.", "Only some starts reach its moments, and DFT often gives such a metal moments that the real one lacks, so this one's may not be real.", "In its magnetic order, a distortion strains the crystal by up to 0.6% and shifts atoms by up to 0.03 Å, which is averaged out in the structure that is given."]}, "run_times": {"this_property": ["Our DFT code, r²SCAN single point with density of states, 2 runs (9 atoms, 9×9×9 k-mesh, 16×16×16 k-mesh for the density of states, spin-polarised): 2.9 to 4.7 min each on 16 vCPUs (Intel Xeon)."]}}